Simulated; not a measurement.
{"formula": "C13H18N2O4", "space_group": "Cc", "property": "band gap", "method": {"name": "HSE06, without phonons or spin–orbit coupling, but for the values that name the coupling", "program": "dft", "known_error": "In our tests on crystals of molecules or rare-gas atoms, HSE06's gap was 2 to 4.6 eV narrower than our G₀W₀'s and 3.8 narrower than one measured band gap, though 0.3 above one edge of absorption."}, "notes": ["HSE06's band edges were sought on its k-mesh, at points where the ground state's bands lie at or near their edges, and where its own levels pointed to a narrower gap. So a place that symmetry doesn't fix is usually taken from those bands, and is only rough.", "Coordinates of k are in the reciprocal axes of the conventional cell."], "caution": "The crystal's structure or ground state is in some doubt; see the notes after the results.", "values": {"band_gap_eV": 4.09, "gap_type": "indirect, but nearly direct", "valence_top_at": "zone-boundary point k = (0.5, 0.5, −0.5)", "conduction_bottom_at": "near k = (0.54, 0, 0.21)", "least_direct_gap_eV": 4.11, "least_direct_gap_at": "near k = (0.54, 0, 0.31)", "band_gap_with_spin_orbit_eV": 4.09}, "structure": {"cell": {"a": 11.342, "b": 12.901, "c": 8.939, "beta": 96.65}, "sites": [["C", "4a", 0, 0.0426, 0], ["C", "4a", -0.0031, 0.2457, 0.107], ["C", "4a", 0.0507, 0.1236, 0.9235], ["C", "4a", 0.0488, 0.2237, 0.9741], ["C", "4a", 0.1918, 0.1784, 0.5881], ["C", "4a", 0.2388, 0.1881, 0.4387], ["C", "4a", 0.2396, 0.2843, 0.3673], ["C", "4a", 0.2826, 0.2944, 0.2291], ["C", "4a", 0.2834, 0.1021, 0.3684], ["C", "4a", 0.3267, 0.2085, 0.1588], ["C", "4a", 0.3271, 0.1122, 0.2304], ["C", "4a", 0.3713, 0.2185, 0.0087], ["C", "4a", 0.4504, 0.4335, 0.6277], ["H", "4a", 0.0278, 0.4014, 0.1178], ["H", "4a", 0.0253, 0.433, 0.5303], ["H", "4a", 0.0912, 0.1067, 0.8224], ["H", "4a", 0.0858, 0.2872, 0.9153], ["H", "4a", 0.0955, 0.1897, 0.5759], ["H", "4a", 0.1337, 0.456, 0.6572], ["H", "4a", 0.1654, 0.4765, 0.9132], ["H", "4a", 0.2114, 0.1021, 0.6375], ["H", "4a", 0.206, 0.3519, 0.4207], ["H", "4a", 0.23, 0.2373, 0.6675], ["H", "4a", 0.2594, 0.3937, 0.8821], ["H", "4a", 0.281, 0.3694, 0.1743], ["H", "4a", 0.2861, 0.0268, 0.4232], ["H", "4a", 0.3618, 0.0452, 0.1769], ["H", "4a", 0.408, 0.4895, 0.6941], ["H", "4a", 0.4172, 0.3197, 0.7819], ["H", "4a", 0.4585, 0.1515, 0.7682], ["H", "4a", 0.4987, 0.4633, 0.9609], ["O", "4a", 0.0925, 0.4798, 0.5599], ["O", "4a", 0.205, 0.4452, 0.8322], ["O", "4a", 0.3679, 0.3073, 0.9468], ["O", "4a", 0.4107, 0.139, 0.9495], ["N", "4a", -0.0104, 0.3395, 0.1653], ["N", "4a", 0.4511, 0.335, 0.6792]], "relaxed_in": "r²SCAN+rVV10", "starting_structure": "a measured one from the Crystallography Open Database"}, "ground_state": {"method": "r²SCAN+rVV10", "program": "dft", "energy_above_hull_meV_per_atom": 116, "band_gap_eV": 3.28, "magnetic_order": "none"}, "notes_on_the_results": {"notes": ["Spin–orbit coupling doesn't change the gap in r²SCAN on this structure, and so is taken not to change HSE06's.", "The remaining notes are on the crystal's structure and ground state.", "Its volume ends 9% smaller and its cell's a ends 7% shorter than in the measured structure from which it began. The calculation leaves out thermal and zero-point expansion."]}, "run_times": {"this_property": ["HSE06 single point with band energies (74 atoms, 12 k-points, bands at 6 k-points): 30 s on 32 vCPUs (AMD EPYC).", "r²SCAN single point, 2 runs (74 atoms): 9 s (18 k-points) and 19 s (75 k-points) on 16 vCPUs (AMD EPYC).", "r²SCAN single point with band energies, 2 runs (74 atoms, 18 k-points): 52 s (bands at 21 k-points) and 55 s (bands at 49 k-points) on 16 vCPUs (Intel Xeon).", "r²SCAN+SOC single point with band energies (74 atoms, 18 k-points, with a search for the band edges over many further k-points): 5.0 min on 16 vCPUs (Intel Xeon).", "Together these used 2.2 vCPU-hours.", "Of these, the runs added for a study of the band edges with spin–orbit coupling (methods run: r²SCAN, r²SCAN+SOC) used 1.9 vCPU-hours.", "A calculation may also rest on runs that weren't added for it."]}}